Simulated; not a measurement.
{"formula": "NdFe2Si2", "space_group": "I4/mmm", "property": "magnetic ground state among collinear orders", "method": {"name": "r²SCAN", "program": "our DFT code", "known_error": "On metals of V to Ni other than oxides and halides in our tests, it told rightly whether a magnet has a net moment or is an antiferromagnet in 82 of 96, made strong magnets' net moments 14% too large on average, and gave moments to 13 of 22 that have no magnetic order. Its competing phases and elements may have used one too. Put on one zero, their energies agreed within 0.13 meV per atom in nine of ten, but about one magnetic run in fifty ended in another state."}, "notes": ["The moments are spins alone, and a site's is that within a sphere whose radius is about 0.4 of its atom's shortest bond.", "The polarisation is averaged over about 0.1 eV.", "Moments that are too large can reverse the polarisation's sign, as they do in iron.", "Nd is calculated as trivalent, with its 4f electrons held in the core, so their moment and levels are left out. Its PAW file is pslibrary's, regenerated with an added f projector that was set by agreement with VASP.", "In our tests r²SCAN made most magnetic metals' net moments too large, a few by over half. A weak moment can be several times too large, and even a large one may not be real."], "caution": "Some of these results are doubtful; see the notes after them.", "values": {"magnetic_order_without_4f_moments": "ferromagnetic", "kind_of_order_is_decided_in_this_method": true, "net_moment_without_4f_moments_μB_per_formula_unit": 5.09, "magnetisation_without_4f_moments_T": 0.72, "site_moments_without_4f_moments_μB": {"Fe": 2.66, "Si": -0.07}, "spin_polarisation_at_fermi_level_percent_without_4f_moments": 13, "list_of_orders": [{"order": "parallel spins", "energy_meV_per_magnetic_atom": 0}, {"order": "spins opposed in none of the Fe–Fe pairs at 2.80 Å and all at 5.26 Å", "energy_meV_per_magnetic_atom": 28}, {"order": "spins opposed in half of the Fe–Fe pairs at 2.80 Å and all at 5.26 Å", "energy_meV_per_magnetic_atom": 94}, {"order": "spins opposed in half of the Fe–Fe pairs at 2.80 Å and none at 5.26 Å", "energy_meV_per_magnetic_atom": 104}, {"order": "spins opposed in all of the Fe–Fe pairs at 2.80 Å and none at 5.26 Å", "energy_meV_per_magnetic_atom": 144}]}, "structure": {"cell": {"a": 3.958, "c": 10.526}, "sites": [["Nd", "2a", 0, 0, 0], ["Fe", "4d", 0, 0.5, 0.25], ["Si", "4e", 0, 0, 0.3821]], "relaxed_in": "r²SCAN", "starting_structure": "a calculated one from the Materials Project"}, "ground_state": {"method": "r²SCAN", "program": "our DFT code", "energy_above_hull_meV_per_atom": 0}, "notes_on_the_results": {"notes": ["By their coarse meshes of k-points, the list's energies can be several meV off.", "This is the lowest state found from 26 collinear starts. The list's distances and energies, per Fe, are from rougher runs with fewer k-points, on one structure close to the final one. The list leaves out further states, from +208 up."]}}